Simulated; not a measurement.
{"formula": "Ir2CrAl", "space_group": "I4/mmm", "property": "relaxed structure and formation energy", "method": {"name": "r²SCAN", "program": "our DFT code", "known_error": "On magnetic metals in our tests, it missed measured formation enthalpies by 0.08 eV per atom and volumes by 2% on average. Its competing phases and elements may have used any of our builds. Put on one zero, their energies agreed within 0.13 meV per atom in nine of ten, but about one magnetic run in fifty ended in another state."}, "notes": ["A learned potential took the relaxation's first steps, and DFT finished it. No distortion of lower symmetry was looked for, except any that an order of spins or orbitals brings, so the crystal may be unstable against one.", "The values with spin–orbit coupling rest on a further run, with no atom moved and the spins started along c. All the others leave it out. In our tests on six compounds, our DFT code and VASP differed by 0.01 eV per atom on average in the coupling's effect on the formation energy.", "The hull is built from a list of measured and predicted phases of these elements, in the same method. Most of those were relaxed by a learned potential and then loosely by DFT, which in a few left the potential's cell as it was.", "In our tests the cohesive energies of 22 transition metals missed by 0.4 eV per atom on average, and a compound carries its elements' errors in proportion.", "The states at the Fermi level are averaged over about 0.1 eV.", "r²SCAN puts the magnetic metals Cr, Fe and Co too low in energy beside many of their compounds, so one that has been made can seem unstable, most of all where that element is among its competing phases. In our tests, the formation energies of CoSb, Co₂P, Zr₂Co, HfCo₂, FeGe, FeSi and Cr₃Si lay about 0.1 to 0.2 eV per atom above measured ones, but those of Pt's alloys with Cr or Fe (CrPt₃, FePt, FePt₃ and Fe₃Pt) lay about as far below.", "r²SCAN can give a metal moments that are too large, or that the real one lacks, and can choose the wrong order."], "structure": {"cell": {"a": 4.05, "c": 6.653}, "sites": [["Ir", "4d", 0, 0.5, 0.25], ["Cr", "2a", 0, 0, 0], ["Al", "2b", 0, 0, 0.5]], "relaxed_in": "r²SCAN", "before_relaxation": {"source": "a calculated one from the Alexandria database", "space_group": "I4/mmm", "cell": {"a": 4.018, "c": 6.88}, "sites": [["Ir", "4d", 0, 0.5, 0.25], ["Cr", "2a", 0, 0, 0], ["Al", "2b", 0, 0, 0.5]]}}, "values": {"formation_energy_eV_per_atom": -0.621, "energy_above_hull_meV_per_atom": 23, "cohesive_energy_eV_per_atom": 5.95, "band_gap_eV": 0.0, "states_at_fermi_level_per_eV_per_atom": 0.4, "unenhanced_sommerfeld_coefficient_mJ_per_K2_per_mol_of_atoms": 0.94, "density_g_per_cm3": 14.1, "volume_Å3_per_atom": 13.64, "magnetic_order": "antiferromagnetic", "kind_of_order_is_decided_in_this_method": true, "net_moment_μB_per_formula_unit": 0.0, "formation_energy_with_spin_orbit_eV_per_atom": -0.603, "band_gap_with_spin_orbit_eV": 0.0, "states_at_fermi_level_with_spin_orbit_per_eV_per_atom": 0.41, "dimensions_of_bonding": 3, "is_polar": false, "nearest_neighbours_Å": {"Ir–Al": 2.62, "Ir–Cr": 2.62}, "neighbours": {"Ir": "4 Cr at 2.62 Å, 4 Al at 2.62 Å and 4 Ir at 2.86 Å [cuboctahedron]", "Cr": "8 Ir at 2.62 Å and 4 Al at 2.86 Å [cuboctahedron]", "Al": "8 Ir at 2.62 Å and 4 Cr at 2.86 Å [cuboctahedron]"}, "lowest_mixture_of_other_formulas": [{"formula": "IrAl", "space_group": "Pm-3m", "share_of_atoms": 0.5, "formation_energy_eV_per_atom": -1.037, "structure_is_from": "the Materials Project"}, {"formula": "CrIr", "space_group": "Pmma", "share_of_atoms": 0.5, "formation_energy_eV_per_atom": -0.249, "structure_is_by_analogy": true}], "energy_above_that_mixture_meV_per_atom": 23}, "notes_on_the_results": {"notes": ["The formation energy is relative to fcc Ir, antiferromagnetic bcc Cr and fcc Al.", "Another structure of this formula, one built by analogy with a form of Ir₂MnAl, in space group Fm-3m, lies 29 meV per atom above the crystal."]}, "run_times": {"relaxation_and_ground_state": ["The learned potential PET-OMat, first guess at the structure, which DFT may not use (4 atoms): 8 s on 4 vCPUs (AMD EPYC).", "Our DFT code, r²SCAN single point, 9 runs: from 5 s (4 atoms, 800 k-points, light settings) to 29 s (16 atoms, 200 k-points, spin-polarised, light settings) on 4 vCPUs, summing to 2.3 min.", "Our DFT code, r²SCAN single point, 5 runs (spin-polarised): from 14 s (8 atoms, 500 k-points, light settings) to 56 s (8 atoms, 2,304 k-points) on 16 vCPUs (Intel Xeon), summing to 2.6 min.", "Our DFT code, r²SCAN relaxation (4 atoms, 9×9×9 k-mesh, spin-polarised, 5 steps): 20 s on 4 vCPUs (Intel Xeon).", "Our DFT code, r²SCAN relaxation, 3 runs (spin-polarised): from 16 s (4 atoms, 3,888 k-points, 4 steps) to 35 s (16 atoms, 168 k-points, 5 steps) on 16 vCPUs (Intel Xeon), summing to 67 s.", "Our DFT code, r²SCAN single point with band energies (8 atoms, 2,304 k-points, bands at 548 k-points, spin-polarised): 71 s on 16 vCPUs (Intel Xeon).", "Our DFT code, r²SCAN single point with density of states (8 atoms, 192 k-points, 1,536-point k-mesh for the density of states, spin-polarised): 17 s on 16 vCPUs (Intel Xeon).", "Our DFT code, r²SCAN+SOC single point with density of states (8 atoms, 192 k-points, 1,536-point k-mesh for the density of states): 62 s on 16 vCPUs (Intel Xeon).", "Together these used 1.8 vCPU-hours."]}}